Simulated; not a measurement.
{"formula": "ErNbO4", "space_group": "C2/c", "property": "orbital make-up of the electronic states", "method": {"name": "r²SCAN, with Löwdin's projections of the states", "program": "our DFT code", "known_error": "In our tests on 61 crystals, our DFT code and VASP agreed within 0.05 eV on a centre and 1 point on a share nine times in ten, but another choice of orbitals often changes a share by 10 to 60% of itself, and typically moves a centre by 0.1 eV, or by 0.3 for an early metal's d and 0.7 for a metal's p."}, "notes": ["Our DFT code projects the states on free atoms' orbitals, made orthogonal by Löwdin's method, and our own script averages over energy, so counts and shares are approximate.", "A shell's centre is the mean energy of the middle 80% of its filled states, over all its element's atoms, and its marks are the means around their 10% and 90% points. Its count includes its share of the bonds, so a formally empty shell has one too.", "What a shell has below the lowest energy that is counted, as in the 2s bands of N, O and F, is left out, so its count can be short.", "Energies are from the valence-band top, and states are counted down to −12 eV. A shell may have gaps between its marks, so its centre is a mean and needn't be a level. Weight in a distant band can pull a mark far out, and the centre too.", "The shares of the highest filled and the lowest empty state are means over any states that are degenerate with them. Those within 0.3 eV can differ, since a flatter band nearby can outweigh that state.", "The rest of the states lies in shells that aren't named, such as most elements' outer s, or in no orbital, as between the atoms. Most metals' empty p shells aren't projected on, so their neighbours' counts and shares take in part of that weight.", "The d shell of Er is wide enough to take in part of the neighbours' states, so its weight in the filled states can be too high.", "The remaining notes are on the crystal's structure and ground state.", "Er is calculated as trivalent, with its 4f electrons held in the core, so their moment and levels are left out. Its PAW file is pslibrary's, regenerated with an added f projector that was set by agreement with VASP.", "The gap in r²SCAN is usually too narrow, but the 4f levels that are left out, above all Pr's and Tb's, can really lie inside a wide gap, and make the real one narrower still."], "values": {"filled_shells": {"Er 5d": {"electrons_per_atom": 1.1, "centre_eV": -2.96, "lower_mark_eV": -4.4, "upper_mark_eV": -1.1}, "Nb 4d": {"electrons_per_atom": 2.5, "centre_eV": -3.47, "lower_mark_eV": -4.5, "upper_mark_eV": -1.7}, "O 2p": {"electrons_per_atom": 4.8, "centre_eV": -2.17, "lower_mark_eV": -4.2, "upper_mark_eV": -0.5}}, "shares_within_0.3_eV_of_the_valence_band_top_percent": {"O 2p": 96, "Er 5d": 1, "Nb 4d": 1, "the rest": 2}, "shares_within_0.3_eV_of_the_conduction_band_bottom_percent": {"Nb 4d": 71, "O 2p": 17, "Er 5d": 8, "the rest": 5}, "shares_of_the_highest_filled_state_percent": {"O 2p": 98, "Er 5d": 1, "the rest": 2}, "shares_of_the_lowest_empty_state_percent": {"Nb 4d": 73, "O 2p": 13, "Er 5d": 12, "the rest": 2}}, "structure": {"cell": {"a": 7.037, "b": 10.872, "c": 5.067, "beta": 132.05}, "sites": [["Er", "4e", 0, 0.1282, 0.25], ["Nb", "4e", 0, 0.6092, 0.25], ["O", "8f", 0.1633, 0.2884, 0.6624], ["O", "8f", 0.2508, 0.0322, 0.7951]], "relaxed_in": "r²SCAN", "starting_structure": "a calculated one from the Materials Project"}, "ground_state": {"method": "r²SCAN", "program": "our DFT code", "energy_above_hull_meV_per_atom": 0, "magnetic_order_without_4f_moments": "none"}, "run_times": {"this_property": ["Our DFT code, r²SCAN single point with density of states (12 atoms, 6×6×6 k-mesh, 12×12×12 k-mesh for the density of states): 29 s on 16 vCPUs (AMD EPYC)."]}}